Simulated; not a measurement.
{"material": "β-In₀.₂₅Ga₁.₇₅O₃/β-Al₁.₂₅Ga₀.₇₅O₃ on β-Ga₂O₃(010)", "family": "junctions of β-Ga₂O₃'s alloys", "design": {"substrate": "beta-Ga2O3", "face": "010", "first": "beta-In0.25Ga1.75O3", "second": "beta-Al1.25Ga0.75O3"}, "junction": "β-In₀.₂₅Ga₁.₇₅O₃/β-Al₁.₂₅Ga₀.₇₅O₃ on β-Ga₂O₃(010)", "structure": "β-gallia", "substrate": "β-Ga₂O₃", "face": "(010)", "method": {"program": "dft", "version": "0.2.0 for most permittivities and relaxations of superlattices", "settings": "PAW at 520 eV. Each layer is relaxed in r²SCAN as a strained bulk crystal. Its band edges are those of a dielectric-dependent hybrid, which is PBE0 with its share of exact exchange set once to the inverse of the layer's electronic permittivity in r²SCAN. r²SCAN adds the shifts from a finer k-mesh and from spin–orbit coupling. The potentials at the atoms of an r²SCAN superlattice line up the two layers, whose middles are held while the interfaces relax, and the barriers are the mean of its two interfaces'."}, "check_against_measurements": {"summary": "The barrier for electrons was compared with 10 measured junctions of β-(Al,Ga)₂O₃ on β-Ga₂O₃ (Bhuiyan et al., 2020, 2021 and 2023; Wakabayashi et al., 2018), each a valence offset from photoemission plus measured gaps, with up to 52% Al, which was rounded to eighths. Its mean error was 0.07 eV in a value and 0.12 eV in a change between two junctions, but nine of the ten come from one laboratory and are uncertain by 0.15 to 0.2 eV, and four are on (100), which isn't offered here since its calculated value depends by up to 0.2 eV on where the alloy's cell is cut. The barrier for holes, on which the type of alignment rests, failed its check, and the face's effect, alloys with In or more Al, other substrates and the gaps are unchecked.", "properties": {"barrier for electrons": {"bar": "met", "least_change_taken_as_resolved": "0.2 eV"}}, "failed": {"barrier for holes": "an error in a change of 0.133 eV, against a bar of 0.06 and 0.125 for predicting no change"}}, "warnings": "An alloy is one small ordered cell, the interfaces are undoped, and the atoms don't vibrate. Whether a layer could be grown, or would relax its strain, separate or take another structure, is untested.", "definitions": "The barrier for electrons is the second layer's conduction edge less the first's, and that for holes is the first's valence edge less the second's. Of the four methods, the last is the result, and the only one that the check against measurements speaks of. The substrate only sets the lattice in the plane. Strain is positive under tension, against a lattice that in an alloy is interpolated linearly between calculated ones.", "barriers_from_the_first_layer_into_the_second_eV": {"r²SCAN": {"electrons": 1.367, "holes": -0.319}, "HSE06": {"electrons": 1.319, "holes": -0.27}, "dielectric-dependent hybrid": {"electrons": 1.49, "holes": 0.032}, "that hybrid with spin–orbit coupling": {"electrons": 1.489, "holes": 0.032}}, "calculated_alignment": "between straddling and staggered, as one barrier is under 0.1 eV", "layers": [{"material": "β-In₀.₂₅Ga₁.₇₅O₃", "is_an_ordered_model_of_an_alloy": true, "strains_along_the_cell_vectors_in_the_plane_percent": [-0.89, -1.46], "principal_strains_in_the_plane_percent": [-1.8, -0.75], "strain_along_the_growth_percent": 0.91, "mean_bonds_A": {"In–O": 2.131, "Ga–O": 2.003, "Ga–O in tetrahedra": 1.841}, "electronic_permittivity_r2scan": 3.8, "share_of_exact_exchange": 0.263, "orbitals_of_the_edges_r2scan": {"valence": {"O 2p": 0.984, "Ga 3d": 0.012}, "conduction": {"O 2s": 0.313, "O 2p": 0.016, "In 5s": 0.104, "Ga 4s": 0.558, "Ga 4p": 0.008}}, "gap_eV": {"r²SCAN": 2.866, "HSE06": 3.999, "dielectric-dependent hybrid": 4.845, "that hybrid with spin–orbit coupling": 4.846}, "structure_before_relaxing_A": {"symbols": ["O", "O", "O", "O", "O", "O", "O", "O", "O", "O", "O", "O", "In", "Ga", "Ga", "Ga", "Ga", "Ga", "Ga", "Ga"], "cell": [[5.809, 0.0, 0.0], [-2.925066, 11.899769, 0.0], [0.0, 0.0, 3.109887]], "positions": [[0.156354, 1.963462, 0.0], [2.764431, 2.05866, 0.0], [0.04208, 5.902285, 0.0], [2.841854, 5.997484, 0.0], [0.119503, 9.841109, 0.0], [2.72758, 9.936307, 0.0], [4.304387, 0.047599, 1.554943], [1.582036, 3.891225, 1.554943], [4.190113, 3.986423, 1.554943], [-1.306179, 7.913346, 1.554943], [1.301898, 8.008545, 1.554943], [-1.420453, 11.85217, 1.554943], [2.990452, 4.045922, 0.0], [-0.106518, 7.853848, 0.0], [1.356015, 1.903963, 1.554943], [1.527919, 9.995806, 1.554943], [4.354899, 1.070979, 0.0], [-1.470965, 10.82879, 0.0], [-0.008432, 4.878905, 1.554943], [2.892366, 7.020864, 1.554943]]}, "structure_after_relaxing_A": {"symbols": ["O", "O", "O", "O", "O", "O", "O", "O", "O", "O", "O", "O", "In", "Ga", "Ga", "Ga", "Ga", "Ga", "Ga", "Ga"], "cell": [[5.809, 0.0, 0.0], [-2.925066, 11.899769, 0.0], [0.0, 0.0, 3.114015]], "positions": [[0.124388, 1.845906, 0.0], [2.699925, 1.914198, 0.0], [0.081473, 5.960516, -0.0], [2.884806, 6.1848, -0.0], [0.124481, 9.860143, -0.0], [2.716073, 9.915965, 0.0], [4.298058, 0.012219, 1.557008], [1.491757, 3.828511, 1.557008], [4.354042, 3.953221, 1.557008], [-1.255547, 7.968567, 1.557008], [1.29488, 8.059449, 1.557008], [-1.4658, 11.780909, 1.557008], [2.986466, 4.070566, -0.0], [-0.081876, 7.893461, -0.0], [1.287049, 1.800405, 1.557008], [1.520232, 10.016515, 1.557008], [4.311477, 0.996902, 0.0], [-1.484358, 10.798468, 0.0], [0.034155, 4.96661, 1.557008], [2.917659, 7.170362, 1.557008]]}}, {"material": "β-Al₁.₂₅Ga₀.₇₅O₃", "is_an_ordered_model_of_an_alloy": true, "strains_along_the_cell_vectors_in_the_plane_percent": [2.09, 2.33], "principal_strains_in_the_plane_percent": [2.06, 2.43], "strain_along_the_growth_percent": -1.56, "mean_bonds_A": {"Al–O": 1.946, "Al–O in tetrahedra": 1.797, "Ga–O in tetrahedra": 1.852}, "electronic_permittivity_r2scan": 3.28, "share_of_exact_exchange": 0.305, "orbitals_of_the_edges_r2scan": {"valence": {"O 2p": 0.98, "Al 3p": 0.006, "Ga 4p": 0.006}, "conduction": {"O 2s": 0.295, "O 2p": 0.07, "Al 3s": 0.232, "Al 3p": 0.006, "Ga 4s": 0.376, "Ga 4p": 0.022}}, "gap_eV": {"r²SCAN": 3.914, "HSE06": 5.047, "dielectric-dependent hybrid": 6.367, "that hybrid with spin–orbit coupling": 6.367}, "structure_before_relaxing_A": {"symbols": ["O", "O", "O", "O", "O", "O", "O", "O", "O", "O", "O", "O", "Al", "Al", "Al", "Al", "Al", "Ga", "Ga", "Ga"], "cell": [[5.809, 0.0, 0.0], [-2.925066, 11.899769, 0.0], [0.0, 0.0, 2.918885]], "positions": [[0.156354, 1.963462, 0.0], [2.764431, 2.05866, 0.0], [0.04208, 5.902285, 0.0], [2.841854, 5.997484, 0.0], [0.119503, 9.841109, 0.0], [2.72758, 9.936307, 0.0], [4.304387, 0.047599, 1.459442], [1.582036, 3.891225, 1.459442], [4.190113, 3.986423, 1.459442], [-1.306179, 7.913346, 1.459442], [1.301898, 8.008545, 1.459442], [-1.420453, 11.85217, 1.459442], [2.990452, 4.045922, 0.0], [-0.106518, 7.853848, 0.0], [1.356015, 1.903963, 1.459442], [1.527919, 9.995806, 1.459442], [4.354899, 1.070979, 0.0], [-1.470965, 10.82879, 0.0], [-0.008432, 4.878905, 1.459442], [2.892366, 7.020864, 1.459442]]}, "structure_after_relaxing_A": {"symbols": ["O", "O", "O", "O", "O", "O", "O", "O", "O", "O", "O", "O", "Al", "Al", "Al", "Al", "Al", "Ga", "Ga", "Ga"], "cell": [[5.809, 0.0, 0.0], [-2.925066, 11.899769, 0.0], [0.0, 0.0, 2.911936]], "positions": [[0.163925, 1.878439, 0.0], [2.797499, 2.056325, 0.0], [0.053176, 5.965688, 0.0], [2.836162, 5.921722, 0.0], [0.130848, 9.830662, 0.0], [2.664833, 9.999186, 0.0], [4.303023, 0.070143, 1.455968], [1.584389, 3.829642, 1.455968], [4.149592, 4.006646, 1.455968], [-1.25969, 7.895209, 1.455968], [1.298085, 8.052184, 1.455968], [-1.403967, 11.906521, 1.455968], [2.960225, 4.025649, 0.0], [-0.058758, 7.851049, 0.0], [1.377301, 1.873881, 1.455968], [1.480697, 10.052212, 1.455968], [4.361417, 1.082642, 0.0], [-1.487827, 10.809181, 0.0], [-0.015688, 4.853231, 1.455968], [2.904098, 7.037479, 1.455968]]}}], "superlattice": {"thicknesses_A": {"β-Al₁.₂₅Ga₀.₇₅O₃": 10.2, "β-In₀.₂₅Ga₁.₇₅O₃": 10.9}, "atoms_held": [2, 5, 9, 12, 16, 19, 22, 25, 29, 32, 36, 39, 44, 47, 50, 53, 58, 61, 64, 67, 71, 74, 78, 81, 85, 88, 93, 96, 100, 103, 107, 110, 113, 116, 121, 124, 127, 130, 135, 138], "structure_before_relaxing_A": {"symbols": ["O", "O", "O", "O", "O", "O", "O", "O", "O", "O", "O", "O", "O", "O", "O", "O", "O", "O", "O", "O", "O", "O", "O", "O", "O", "O", "O", "O", "O", "O", "O", "O", "O", "O", "O", "O", "O", "O", "O", "O", "O", "O", "Al", "Al", "Al", "Al", "Al", "Al", "Al", "Al", "Al", "Al", "Al", "Al", "Al", "Al", "Al", "Al", "Al", "Al", "Ga", "Ga", "Ga", "Ga", "Ga", "Ga", "Ga", "Ga", "Ga", "Ga", "O", "O", "O", "O", "O", "O", "O", "O", "O", "O", "O", "O", "O", "O", "O", "O", "O", "O", "O", "O", "O", "O", "O", "O", "O", "O", "O", "O", "O", "O", "O", "O", "O", "O", "O", "O", "O", "O", "O", "O", "O", "O", "In", "In", "In", "Ga", "Ga", "Ga", "Ga", "Ga", "Ga", "Ga", "Ga", "Ga", "Ga", "Ga", "Ga", "Ga", "Ga", "Ga", "Ga", "Ga", "Ga", "Ga", "Ga", "Ga", "Ga", "Ga", "Ga", "Ga"], "cell": [[5.809, 0.0, 0.0], [-2.925066, 11.899769, 0.0], [0.0, 0.0, 21.090828]], "positions": [[0.163925, 1.878439, 0.0], [0.163925, 1.878439, 2.911936], [0.163925, 1.878439, 5.823872], [0.163925, 1.878439, 8.735808], [2.797499, 2.056325, 2.911936], [2.797499, 2.056325, 5.823872], [2.797499, 2.056325, 8.735808], [0.053176, 5.965688, 0.0], [0.053176, 5.965688, 2.911936], [0.053176, 5.965688, 5.823872], [0.053176, 5.965688, 8.735808], [2.836162, 5.921722, 2.911936], [2.836162, 5.921722, 5.823872], [2.836162, 5.921722, 8.735808], [0.130848, 9.830662, 0.0], [0.130848, 9.830662, 2.911936], [0.130848, 9.830662, 5.823872], [0.130848, 9.830662, 8.735808], [2.664833, 9.999186, 2.911936], [2.664833, 9.999186, 5.823872], [2.664833, 9.999186, 8.735808], [4.303023, 0.070143, 1.455968], [4.303023, 0.070143, 4.367904], [4.303023, 0.070143, 7.27984], [1.584389, 3.829642, 1.455968], [1.584389, 3.829642, 4.367904], [1.584389, 3.829642, 7.27984], [1.584389, 3.829642, 10.191776], [4.149592, 4.006646, 1.455968], [4.149592, 4.006646, 4.367904], [4.149592, 4.006646, 7.27984], [-1.25969, 7.895209, 1.455968], [-1.25969, 7.895209, 4.367904], [-1.25969, 7.895209, 7.27984], [-1.25969, 7.895209, 10.191776], [1.298085, 8.052184, 1.455968], [1.298085, 8.052184, 4.367904], [1.298085, 8.052184, 7.27984], [1.521099, 0.006752, 1.455968], [1.521099, 0.006752, 4.367904], [1.521099, 0.006752, 7.27984], [1.521099, 0.006752, 10.191776], [2.960225, 4.025649, 0.0], [2.960225, 4.025649, 2.911936], [2.960225, 4.025649, 5.823872], [2.960225, 4.025649, 8.735808], [-0.058758, 7.851049, 2.911936], [-0.058758, 7.851049, 5.823872], [-0.058758, 7.851049, 8.735808], [1.377301, 1.873881, 1.455968], [1.377301, 1.873881, 4.367904], [1.377301, 1.873881, 7.27984], [1.480697, 10.052212, 1.455968], [1.480697, 10.052212, 4.367904], [1.480697, 10.052212, 7.27984], [1.480697, 10.052212, 10.191776], [4.361417, 1.082642, 0.0], [4.361417, 1.082642, 2.911936], [4.361417, 1.082642, 5.823872], [4.361417, 1.082642, 8.735808], [-1.487827, 10.809181, 2.911936], [-1.487827, 10.809181, 5.823872], [-1.487827, 10.809181, 8.735808], [-0.015688, 4.853231, 1.455968], [-0.015688, 4.853231, 4.367904], [-0.015688, 4.853231, 7.27984], [2.904098, 7.037479, 1.455968], [2.904098, 7.037479, 4.367904], [2.904098, 7.037479, 7.27984], [2.904098, 7.037479, 10.191776], [0.124388, 1.845906, 11.748783], [0.124388, 1.845906, 14.862798], [0.124388, 1.845906, 17.976813], [2.699925, 1.914198, 11.748783], [2.699925, 1.914198, 14.862798], [2.699925, 1.914198, 17.976813], [2.699925, 1.914198, -0.0], [0.081473, 5.960516, 11.748783], [0.081473, 5.960516, 14.862798], [0.081473, 5.960516, 17.976813], [2.884806, 6.1848, 11.748783], [2.884806, 6.1848, 14.862798], [2.884806, 6.1848, 17.976813], [2.884806, 6.1848, -0.0], [0.124481, 9.860143, 11.748783], [0.124481, 9.860143, 14.862798], [0.124481, 9.860143, 17.976813], [2.716073, 9.915965, 11.748783], [2.716073, 9.915965, 14.862798], [2.716073, 9.915965, 17.976813], [2.716073, 9.915965, -0.0], [4.298058, 0.012219, 10.191776], [4.298058, 0.012219, 13.305791], [4.298058, 0.012219, 16.419806], [4.298058, 0.012219, 19.533821], [1.491757, 3.828511, 13.305791], [1.491757, 3.828511, 16.419806], [1.491757, 3.828511, 19.533821], [4.354042, 3.953221, 10.191776], [4.354042, 3.953221, 13.305791], [4.354042, 3.953221, 16.419806], [4.354042, 3.953221, 19.533821], [-1.255547, 7.968567, 13.305791], [-1.255547, 7.968567, 16.419806], [-1.255547, 7.968567, 19.533821], [1.29488, 8.059449, 10.191776], [1.29488, 8.059449, 13.305791], [1.29488, 8.059449, 16.419806], [1.29488, 8.059449, 19.533821], [-1.4658, 11.780909, 13.305791], [-1.4658, 11.780909, 16.419806], [-1.4658, 11.780909, 19.533821], [2.986466, 4.070566, 11.748783], [2.986466, 4.070566, 14.862798], [2.986466, 4.070566, 17.976813], [-0.081876, 7.893461, 11.748783], [-0.081876, 7.893461, 14.862798], [-0.081876, 7.893461, 17.976813], [-0.081876, 7.893461, -0.0], [1.287049, 1.800405, 10.191776], [1.287049, 1.800405, 13.305791], [1.287049, 1.800405, 16.419806], [1.287049, 1.800405, 19.533821], [1.520232, 10.016515, 13.305791], [1.520232, 10.016515, 16.419806], [1.520232, 10.016515, 19.533821], [4.311477, 0.996902, 11.748783], [4.311477, 0.996902, 14.862798], [4.311477, 0.996902, 17.976813], [-1.484358, 10.798468, 11.748783], [-1.484358, 10.798468, 14.862798], [-1.484358, 10.798468, 17.976813], [-1.484358, 10.798468, -0.0], [0.034155, 4.96661, 10.191776], [0.034155, 4.96661, 13.305791], [0.034155, 4.96661, 16.419806], [0.034155, 4.96661, 19.533821], [2.917659, 7.170362, 13.305791], [2.917659, 7.170362, 16.419806], [2.917659, 7.170362, 19.533821]]}, "structure_after_relaxing_A": {"symbols": ["O", "O", "O", "O", "O", "O", "O", "O", "O", "O", "O", "O", "O", "O", "O", "O", "O", "O", "O", "O", "O", "O", "O", "O", "O", "O", "O", "O", "O", "O", "O", "O", "O", "O", "O", "O", "O", "O", "O", "O", "O", "O", "Al", "Al", "Al", "Al", "Al", "Al", "Al", "Al", "Al", "Al", "Al", "Al", "Al", "Al", "Al", "Al", "Al", "Al", "Ga", "Ga", "Ga", "Ga", "Ga", "Ga", "Ga", "Ga", "Ga", "Ga", "O", "O", "O", "O", "O", "O", "O", "O", "O", "O", "O", "O", "O", "O", "O", "O", "O", "O", "O", "O", "O", "O", "O", "O", "O", "O", "O", "O", "O", "O", "O", "O", "O", "O", "O", "O", "O", "O", "O", "O", "O", "O", "In", "In", "In", "Ga", "Ga", "Ga", "Ga", "Ga", "Ga", "Ga", "Ga", "Ga", "Ga", "Ga", "Ga", "Ga", "Ga", "Ga", "Ga", "Ga", "Ga", "Ga", "Ga", "Ga", "Ga", "Ga", "Ga", "Ga"], "cell": [[5.809, 0.0, 0.0], [-2.925066, 11.899769, 0.0], [0.0, 0.0, 21.090828]], "positions": [[0.144649, 1.843834, 0.002687], [0.169467, 1.86869, 2.899881], [0.163925, 1.878439, 5.823872], [0.132376, 1.840335, 8.694363], [2.80082, 2.053126, 2.902582], [2.797499, 2.056325, 5.823872], [2.812834, 2.048172, 8.703949], [0.065195, 5.93852, -0.047854], [0.051261, 5.955885, 2.896904], [0.053176, 5.965688, 5.823872], [0.074283, 6.005666, 8.74014], [2.824577, 5.917941, 2.903286], [2.836162, 5.921722, 5.823872], [2.846219, 5.943611, 8.783862], [0.128683, 9.858934, 0.001116], [0.128893, 9.832178, 2.908135], [0.130848, 9.830662, 5.823872], [0.129024, 9.824818, 8.735887], [2.664382, 10.017619, 2.909808], [2.664833, 9.999186, 5.823872], [2.657643, 9.977402, 8.748002], [4.302467, 0.063089, 1.435729], [4.303023, 0.070143, 4.367904], [4.295388, 0.053553, 7.270152], [1.583112, 3.827761, 1.440318], [1.584389, 3.829642, 4.367904], [1.586399, 3.834877, 7.272691], [1.552989, 3.850454, 10.096203], [4.136924, 4.025649, 1.458788], [4.149592, 4.006646, 4.367904], [4.152483, 4.030335, 7.253979], [-1.295398, 7.889332, 1.48868], [-1.25969, 7.895209, 4.367904], [-1.261448, 7.895373, 7.279102], [-1.259009, 7.927997, 10.179965], [1.314003, 8.058558, 1.481048], [1.298085, 8.052184, 4.367904], [1.30106, 8.052034, 7.27678], [1.526212, 0.001348, 1.416758], [1.521099, 0.006752, 4.367904], [1.519031, -0.012565, 7.301074], [1.488306, -0.080463, 10.265637], [2.964145, 4.01854, 0.003548], [2.958528, 4.025994, 2.916165], [2.960225, 4.025649, 5.823872], [2.968238, 4.026364, 8.69184], [-0.059597, 7.848416, 2.915295], [-0.058758, 7.851049, 5.823872], [-0.052809, 7.875036, 8.72932], [1.385088, 1.865053, 1.441162], [1.377301, 1.873881, 4.367904], [1.380699, 1.857194, 7.275298], [1.486752, 10.049086, 1.449511], [1.480697, 10.052212, 4.367904], [1.481402, 10.046562, 7.28069], [1.481121, 10.027599, 10.222629], [4.345058, 1.070649, -0.027978], [4.365223, 1.071803, 2.900104], [4.361417, 1.082642, 5.823872], [4.340314, 1.050843, 8.733231], [-1.484502, 10.818471, 2.893579], [-1.487827, 10.809181, 5.823872], [-1.496265, 10.780521, 8.761684], [-0.019874, 4.847215, 1.432068], [-0.015688, 4.853231, 4.367904], [-0.010698, 4.868695, 7.292144], [2.88559, 7.011018, 1.425737], [2.904098, 7.037479, 4.367904], [2.905495, 7.030735, 7.293159], [2.904943, 7.110195, 10.220704], [0.11104, 1.889801, 11.757254], [0.124388, 1.845906, 14.862798], [0.121588, 1.889162, 17.98823], [2.708704, 1.925945, 11.768868], [2.699925, 1.914198, 14.862798], [2.706446, 1.918756, 17.970579], [2.811602, 2.052747, -0.003601], [0.057705, 5.92457, 11.751563], [0.081473, 5.960516, 14.862798], [0.046305, 5.911032, 18.0045], [2.869731, 6.173354, 11.794598], [2.884806, 6.1848, 14.862798], [2.861646, 6.149989, 17.942021], [2.845609, 5.943191, -0.086941], [0.132906, 9.860128, 11.69599], [0.124481, 9.860143, 14.862798], [0.122987, 9.852011, 17.996561], [2.675145, 9.952326, 11.704275], [2.716073, 9.915965, 14.862798], [2.704426, 9.950357, 17.981864], [2.693383, 9.966821, 0.001264], [4.294655, 0.011526, 10.176676], [4.293831, 0.007958, 13.305937], [4.298058, 0.012219, 16.419806], [4.303295, 0.075431, 19.588036], [1.503684, 3.829324, 13.293558], [1.491757, 3.828511, 16.419806], [1.554679, 3.838571, 19.660589], [4.256279, 3.983041, 10.04013], [4.349548, 3.949207, 13.295076], [4.354042, 3.953221, 16.419806], [4.235364, 3.975525, 19.717916], [-1.25517, 7.989178, 13.297632], [-1.255547, 7.968567, 16.419806], [-1.299095, 7.938451, 19.525874], [1.304452, 8.080906, 10.188413], [1.292208, 8.065495, 13.29853], [1.29488, 8.059449, 16.419806], [1.303411, 8.041651, 19.527376], [-1.473001, 11.78042, 13.31233], [-1.4658, 11.780909, 16.419806], [-1.441078, 11.812539, 19.498988], [3.005705, 4.072061, 11.710613], [2.986466, 4.070566, 14.862798], [3.004248, 4.052334, 18.020394], [-0.082866, 7.872901, 11.734484], [-0.081876, 7.893461, 14.862798], [-0.087959, 7.867846, 17.993773], [-0.091119, 7.861456, -0.034031], [1.317351, 1.833676, 10.222405], [1.291598, 1.810652, 13.307647], [1.287049, 1.800405, 16.419806], [1.313579, 1.833376, 19.545016], [1.522078, 10.015122, 13.295576], [1.520232, 10.016515, 16.419806], [1.518923, 10.037082, 19.536343], [4.317529, 0.984144, 11.743635], [4.311477, 0.996902, 14.862798], [4.323689, 0.993449, 17.988516], [-1.494025, 10.781123, 11.772515], [-1.484358, 10.798468, 14.862798], [-1.479213, 10.798161, 17.967963], [-1.486051, 10.814622, -0.05627], [0.013315, 4.910456, 10.202916], [0.03841, 4.950187, 13.315777], [0.034155, 4.96661, 16.419806], [0.004448, 4.882082, 19.553232], [2.920396, 7.178127, 13.322068], [2.917659, 7.170362, 16.419806], [2.894793, 7.064426, 19.531329]]}}, "run_times": ["r²SCAN relaxation of a strained layer in the DFT code, 2 runs (20 atoms): 55 s each on 16 vCPUs (AMD EPYC).", "r²SCAN bands and permittivity of a strained layer in the DFT code, 2 runs (20 atoms): 262 to 321 s each on 16 vCPUs (AMD EPYC).", "r²SCAN, HSE06, dielectric-dependent hybrid and spin–orbit levels of a strained layer in the DFT code, 2 runs (20 atoms): 74 to 89 s each on 16 vCPUs (AMD EPYC).", "r²SCAN relaxation of the superlattice (140 atoms): 393 s on 16 vCPUs (AMD EPYC)."]}